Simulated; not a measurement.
{"subject": "A step of wet etching: the Si–O bond of Si(OSiH₃)F₂–OSiH₃, attacked in water by HF₂⁻, with no further water molecules", "context": "The cluster is a free molecule that stands for one site of SiO₂, with no lattice to hold it. The etchant is met in buffered and dilute HF. Clusters and etchants are crossed systematically, so this needn't be a workable etch, and one step's rate isn't a film's etch rate.", "cluster_smiles": "F[Si:1](F)(O[SiH3])[O:2][SiH3]", "etchant_smiles": "[F-:3].F", "numbered_atoms": "1 is the centre, 2 leaves it, and 3 or an atom like it attacks. Protons on N, O, S and halogens are free to move, so the names are of the starting forms.", "total_charge": -1, "method": {"search": "A learned potential (OrbMol-v2), with a correction for the solvent that we fitted to DFT, searched at random for the complexes, intermediates and saddles, with protons passing directly or by way of the other molecules. It kept only paths on which the named etchant breaks the named bond, though a water may bind the centre too, and which leave the cluster's other bonds whole. So an attack by another of the molecules, on another bond or on a capping group may be faster. Most of that search ran on a quicker network that we taught to copy the potential, which then refined the lowest. All structures are closed shells, so no path by way of radicals, or of the solid's own electrons and holes, was searched.", "structures_and_vibrations": "B3LYP-D4 in PySCF, in a C-PCM continuum of water with SMD's radii (but at least 2 Å for metals), then converged the lowest candidates, followed each saddle downhill to both its ends by relaxations in short steps, and gave the vibrations, by differences of its forces. Its basis is def2-SVP on H to F, and def2-TZVP on heavier atoms without the main groups' f functions, with diffuse functions on N, chalcogens and halogens. Every structure, vibration and energy here is from DFT or beyond. ", "energies": "Final energies are single points by PySCF, in the def2-TZVPD basis with density fitting, in SMD's continuum of water at 25 °C, with SMD18's radii for Br and I and at least 2 Å for each metal. Elements past Kr have def2's scalar-relativistic core potentials, and there is no other relativity, no spin–orbit coupling and no counterpoise correction. The second continuum is C-PCM, with 1.2 times the van der Waals radii (1.32 Å for H, and at least 2.4 Å for metals) and no surface tensions. The values in a vacuum are on the same structures. There most ions with two or more negative charges don't bind their last electrons, which only the basis holds in. CCSD(T) is a composite estimate of its basis limit in a vacuum, with ωB97M-V's solvation energy added: Hartree–Fock in quadruple zeta, MP2's correlation extrapolated from triple and quadruple zeta (both by PySCF), and Psi4's DLPNO-CCSD(T) less its local MP2 in triple zeta, with its normal cut-offs, but for a tight one on pairs and looser ones on triples. The bases are jun-cc-pV(n+d)Z for H, B to F and Al to Cl, cc-pwCVnZ for the d block, and aug-cc-pwCVnZ less its highest diffuse shell for the heavier p block, with core potentials from Cu on. The d block's outer cores and the heavier p block's d shells are correlated, and other cores are frozen. On 14 small reactions of ours, the local approximation was 0.014 eV (0.6% of their mean size) from canonical CCSD(T) on average, and at most 0.04 eV (3%), and bound every complex a little too weakly.", "charges_and_bond_orders": "Charges, Wiberg's bond orders (both in intrinsic atomic orbitals) and frontier levels are ωB97M-V's in SMD. Atoms are numbered by their lines in that point's own structure, and angles are in degrees.", "free_energies": "A free energy adds to each method's energy the zero-point and thermal terms of a rigid rotor and harmonic oscillator, with Grimme's free-rotor entropy for soft modes, at 1 mol/L. Each state is the lowest arrangement that was found for it, with no symmetry number or entropy of conformers, so values are for one bond. Changes of conformer and of hydrogen bonds, the moves of protons away from an intermediate's centre or within the reactants' and products' complexes, and a metal's uptake of water are all taken to be fast.", "barriers_and_rates": "The barrier is the largest rise in free energy along the path, from the separate reactants, their complex, or any intermediate that is reached before that rise's top. B3LYP-D4, with estimated thermal terms, judges which minima off the path are so reached. But where such a minimum seemed deep enough to raise the barrier, and its way in lay within about 30 kJ/mol of that top, ωB97M-V at 25 °C settles it for all methods. Every method's barrier is along the path that is lowest by ωB97M-V, which needn't be its own lowest. Rates are Eyring's, with no tunnelling or recrossing. The continuum is that of pure water at 25 °C at every temperature, which is a rough stand-in for a hot or concentrated bath, and its own entropy is counted in the energy. Bringing molecules together costs a gas's entropy here, so a barrier from the separate reactants probably grows too fast with temperature, by roughly 15 kJ/mol in 100 K, and these rates give no reliable activation energy."}, "known_errors": "These calculations missed their check against measurements, in every method. On 31 measured rates of molecules in water, ωB97M-V's barriers are 13 kJ/mol (17%) off on average, which is over a hundredfold in rate. It orders 49 of 53 clearly different pairs of molecules' rates rightly, but its differences are about as far off as the measured ones are large. Against 19 etch rates of Si, Ge and their compounds, each taken as one site's barrier, it's 27 kJ/mol (30%) off, and orders only 16 of 21 clear pairs rightly, so it doesn't predict selectivities. Its 22 activation energies are 30 kJ/mol (51%) too low on average. No molecule tested an oxidation, fluoride's attack on Si, or any bond of Si or Ge but Si–O, and nothing tested HfO₂, ZrO₂, a low-k film or any III–V compound but AlN. For Si–O bonds, ωB97M-V's barriers are 13 kJ/mol (19%) too high on average for four methylsiloxanes with H₃O⁺ and OH⁻, but 30 (30%) too low against six etch rates of silica. The continuum alone hydrates a small ion too weakly, so with few waters the separate reactants lie too high, by tens of kJ/mol where there are none, and the levels above them are too low. The barrier can still be much higher, with so little water to carry a proton or hydrate the group that leaves. In our own tests, three new searches in place of the one, with an earlier and less thorough way of following them up, moved 102 barriers by 4 kJ/mol (6%) on average, 13 of them by over 10, and by at most 26. Converging and vibrating the structures again in a triple-zeta basis on every atom moved 21 smaller cases' barriers by 1.2 kJ/mol (1.4%) on average, and by at most 4. The forces leave out the grid's response. Adding it, on a finer grid, moved 34 structures' free energies by 0.3 kJ/mol on average (0.4% of a typical barrier), and by at most 3.", "separate_reactants": {"about": "The zero of every level is the cluster alone at 1 mol/L, and the etchant together with its waters at 1 mol/L, each in the continuum.", "cluster": {"centre": "Si2", "centre's_charge": 2.09, "centre's_neighbours": [{"atoms": "Si2–O6", "group": "O(Si), which leaves", "length_ang": 1.59, "bond_order": 0.78, "charge": -1.02, "hydrogen_bonds_accepted": 0}, {"atoms": "Si2–F1", "group": "F", "length_ang": 1.597, "bond_order": 0.64, "charge": -0.58, "hydrogen_bonds_accepted": 0, "angle_from_the_leaving_atom": 109}, {"atoms": "Si2–F3", "group": "F", "length_ang": 1.596, "bond_order": 0.64, "charge": -0.58, "hydrogen_bonds_accepted": 0, "angle_from_the_leaving_atom": 109}, {"atoms": "Si2–O4", "group": "O(Si)", "length_ang": 1.589, "bond_order": 0.78, "charge": -1.02, "hydrogen_bonds_accepted": 0, "angle_from_the_leaving_atom": 115}], "highest_filled_eV": -11.351, "lowest_empty_eV": 0.655, "imaginary_modes_counted_as_real_per_cm": ["36i"]}, "etchant_with_its_waters": {"molecules": "HF₂⁻", "highest_filled_eV": -11.583}}, "mechanism": "associative: the centre takes a new group, and the bond breaks afterwards", "lowest_path_found": [{"point": "the reactants' complex", "molecules": "Si₃H₆O₂F₂ + HF₂⁻", "free_energy_at_25_C_kJ_per_mol": {"ωB97M-V": 7.1, "PBE0-D3(BJ)": 17.9, "r²SCAN-D4": 5.6, "LC-ωPBE-D3(BJ)": 19.1, "CCSD(T)": 12.9, "ωB97M-V in C-PCM": 10.1}, "energy_without_thermal_terms_by_ωB97M-V_kJ_per_mol": -43.4, "centre": "Si2", "centre's_charge": 2.04, "centre's_neighbours": [{"atoms": "Si2–O6", "group": "O(Si), which leaves", "length_ang": 1.605, "bond_order": 0.76, "charge": -1.02, "hydrogen_bonds_accepted": 0}, {"atoms": "Si2–F1", "group": "F", "length_ang": 1.614, "bond_order": 0.61, "charge": -0.59, "hydrogen_bonds_accepted": 0, "angle_from_the_leaving_atom": 103}, {"atoms": "Si2–F3", "group": "F", "length_ang": 1.601, "bond_order": 0.63, "charge": -0.58, "hydrogen_bonds_accepted": 0, "angle_from_the_leaving_atom": 113}, {"atoms": "Si2–O4", "group": "O(Si)", "length_ang": 1.604, "bond_order": 0.76, "charge": -1.01, "hydrogen_bonds_accepted": 0, "angle_from_the_leaving_atom": 119}]}, {"point": "saddle 1", "what": "Between the two ends of its descents, Si2–F9 forms.", "unstable_mode_per_cm": "95i", "that_mode_mostly_changes": ["Si2–F9"], "free_energy_at_25_C_kJ_per_mol": {"ωB97M-V": 7.9, "PBE0-D3(BJ)": 19.2, "r²SCAN-D4": 6.8, "LC-ωPBE-D3(BJ)": 20.4, "CCSD(T)": 14.0, "ωB97M-V in C-PCM": 11.0}, "energy_without_thermal_terms_by_ωB97M-V_kJ_per_mol": -45.5, "centre": "Si2", "centre's_charge": 2.04, "centre's_neighbours": [{"atoms": "Si2–O6", "group": "O(Si), which leaves", "length_ang": 1.608, "bond_order": 0.76, "charge": -1.02, "hydrogen_bonds_accepted": 0}, {"atoms": "Si2–F1", "group": "F", "length_ang": 1.619, "bond_order": 0.6, "charge": -0.6, "hydrogen_bonds_accepted": 0, "angle_from_the_leaving_atom": 102}, {"atoms": "Si2–F3", "group": "F", "length_ang": 1.603, "bond_order": 0.63, "charge": -0.58, "hydrogen_bonds_accepted": 0, "angle_from_the_leaving_atom": 115}, {"atoms": "Si2–O4", "group": "O(Si)", "length_ang": 1.608, "bond_order": 0.76, "charge": -1.02, "hydrogen_bonds_accepted": 0, "angle_from_the_leaving_atom": 120}, {"atoms": "Si2–F9", "group": "F", "length_ang": 2.418, "bond_order": 0.13, "charge": -0.63, "hydrogen_bonds_accepted": 1, "angle_from_the_leaving_atom": 79}]}, {"point": "intermediate 1", "what": "an adduct", "molecules": "Si₃H₆O₂F₃⁻ + HF", "free_energy_at_25_C_kJ_per_mol": {"ωB97M-V": -13.8, "PBE0-D3(BJ)": -2.7, "r²SCAN-D4": -13.3, "LC-ωPBE-D3(BJ)": -1.5, "CCSD(T)": -12.0, "ωB97M-V in C-PCM": -10.0}, "energy_without_thermal_terms_by_ωB97M-V_kJ_per_mol": -68.1, "centre": "Si2", "centre's_charge": 2.0, "centre's_neighbours": [{"atoms": "Si2–O6", "group": "O(Si), which leaves", "length_ang": 1.647, "bond_order": 0.7, "charge": -1.02, "hydrogen_bonds_accepted": 0}, {"atoms": "Si2–F1", "group": "F", "length_ang": 1.676, "bond_order": 0.53, "charge": -0.64, "hydrogen_bonds_accepted": 0, "angle_from_the_leaving_atom": 93}, {"atoms": "Si2–F3", "group": "F", "length_ang": 1.635, "bond_order": 0.6, "charge": -0.6, "hydrogen_bonds_accepted": 0, "angle_from_the_leaving_atom": 119}, {"atoms": "Si2–O4", "group": "O(Si)", "length_ang": 1.647, "bond_order": 0.7, "charge": -1.02, "hydrogen_bonds_accepted": 0, "angle_from_the_leaving_atom": 121}, {"atoms": "Si2–F9", "group": "F", "length_ang": 1.816, "bond_order": 0.39, "charge": -0.58, "hydrogen_bonds_accepted": 1, "angle_from_the_leaving_atom": 89}]}, {"point": "saddle 2", "what": "Between the two ends of its descents, Si2–F9 forms and H16 moves from F9 to O4.", "unstable_mode_per_cm": "640i", "that_mode_mostly_changes": ["F9–H16", "O4–H16"], "free_energy_at_25_C_kJ_per_mol": {"ωB97M-V": 54.1, "PBE0-D3(BJ)": 66.3, "r²SCAN-D4": 48.8, "LC-ωPBE-D3(BJ)": 65.2, "CCSD(T)": 65.3, "ωB97M-V in C-PCM": 59.5}, "energy_without_thermal_terms_by_ωB97M-V_kJ_per_mol": 3.1, "centre": "Si2", "centre's_charge": 1.98, "centre's_neighbours": [{"atoms": "Si2–O6", "group": "O(Si), which leaves", "length_ang": 1.663, "bond_order": 0.65, "charge": -1.03, "hydrogen_bonds_accepted": 0}, {"atoms": "Si2–F1", "group": "F", "length_ang": 1.657, "bond_order": 0.57, "charge": -0.61, "hydrogen_bonds_accepted": 0, "angle_from_the_leaving_atom": 105}, {"atoms": "Si2–F3", "group": "F", "length_ang": 1.673, "bond_order": 0.54, "charge": -0.62, "hydrogen_bonds_accepted": 0, "angle_from_the_leaving_atom": 98}, {"atoms": "Si2–O4", "group": "OH(Si)", "length_ang": 1.843, "bond_order": 0.42, "charge": -0.9, "hydrogen_bonds_accepted": 0, "angle_from_the_leaving_atom": 99}, {"atoms": "Si2–F8", "group": "F", "length_ang": 1.667, "bond_order": 0.54, "charge": -0.63, "hydrogen_bonds_accepted": 0, "angle_from_the_leaving_atom": 96}, {"atoms": "Si2–F9", "group": "F", "length_ang": 2.205, "bond_order": 0.21, "charge": -0.62, "hydrogen_bonds_accepted": 1, "angle_from_the_leaving_atom": 166}], "other_changing_bonds": [{"atoms": "O4–H16", "length_ang": 1.145, "bond_order": 0.47}, {"atoms": "F9–H16", "length_ang": 1.225, "bond_order": 0.32}]}, {"point": "intermediate 2", "what": "an adduct", "molecules": "Si₃H₇O₂F₄⁻", "free_energy_at_25_C_kJ_per_mol": {"ωB97M-V": -10.5, "PBE0-D3(BJ)": 9.2, "r²SCAN-D4": -7.2, "LC-ωPBE-D3(BJ)": 3.9, "CCSD(T)": -3.0, "ωB97M-V in C-PCM": -3.4}, "energy_without_thermal_terms_by_ωB97M-V_kJ_per_mol": -74.0, "note": "It's the same molecule as intermediate 3, but for its conformer and any protons away from the centre, with a like group named as the one that leaves. So no saddle need be crossed between them.", "centre": "Si2", "centre's_charge": 1.98, "centre's_neighbours": [{"atoms": "Si2–O6", "group": "O(Si), which leaves", "length_ang": 1.724, "bond_order": 0.55, "charge": -1.03, "hydrogen_bonds_accepted": 0}, {"atoms": "Si2–F1", "group": "F", "length_ang": 1.677, "bond_order": 0.53, "charge": -0.63, "hydrogen_bonds_accepted": 0, "angle_from_the_leaving_atom": 97}, {"atoms": "Si2–F3", "group": "F", "length_ang": 1.695, "bond_order": 0.51, "charge": -0.65, "hydrogen_bonds_accepted": 0, "angle_from_the_leaving_atom": 91}, {"atoms": "Si2–O4", "group": "OH(Si)", "length_ang": 1.967, "bond_order": 0.33, "charge": -0.81, "hydrogen_bonds_accepted": 0, "angle_from_the_leaving_atom": 82}, {"atoms": "Si2–F8", "group": "F", "length_ang": 1.698, "bond_order": 0.51, "charge": -0.65, "hydrogen_bonds_accepted": 0, "angle_from_the_leaving_atom": 91}, {"atoms": "Si2–F9", "group": "F", "length_ang": 1.691, "bond_order": 0.52, "charge": -0.64, "hydrogen_bonds_accepted": 0, "angle_from_the_leaving_atom": 168}]}, {"point": "intermediate 3", "what": "an adduct", "molecules": "Si₃H₇O₂F₄⁻", "free_energy_at_25_C_kJ_per_mol": {"ωB97M-V": -15.5, "PBE0-D3(BJ)": 5.7, "r²SCAN-D4": -13.5, "LC-ωPBE-D3(BJ)": 1.9, "CCSD(T)": -8.0, "ωB97M-V in C-PCM": -6.9}, "energy_without_thermal_terms_by_ωB97M-V_kJ_per_mol": -75.2, "note": "It's the same molecule as intermediate 2, but for its conformer and any protons away from the centre, with a like group named as the one that leaves. So no saddle need be crossed between them.", "centre": "Si2", "centre's_charge": 1.98, "centre's_neighbours": [{"atoms": "Si2–O6", "group": "OH(Si), which leaves", "length_ang": 2.055, "bond_order": 0.29, "charge": -0.81, "hydrogen_bonds_accepted": 0}, {"atoms": "Si2–F1", "group": "F", "length_ang": 1.695, "bond_order": 0.5, "charge": -0.63, "hydrogen_bonds_accepted": 0, "angle_from_the_leaving_atom": 81}, {"atoms": "Si2–F3", "group": "F", "length_ang": 1.696, "bond_order": 0.51, "charge": -0.64, "hydrogen_bonds_accepted": 0, "angle_from_the_leaving_atom": 85}, {"atoms": "Si2–O4", "group": "O(Si)", "length_ang": 1.695, "bond_order": 0.62, "charge": -1.03, "hydrogen_bonds_accepted": 0, "angle_from_the_leaving_atom": 179}, {"atoms": "Si2–F8", "group": "F", "length_ang": 1.685, "bond_order": 0.52, "charge": -0.65, "hydrogen_bonds_accepted": 0, "angle_from_the_leaving_atom": 85}, {"atoms": "Si2–F9", "group": "F", "length_ang": 1.687, "bond_order": 0.52, "charge": -0.64, "hydrogen_bonds_accepted": 0, "angle_from_the_leaving_atom": 83}]}, {"point": "saddle 3", "what": "Between the two ends of its descents, Si2–O6 breaks.", "unstable_mode_per_cm": "56i", "that_mode_mostly_changes": ["Si2–O6"], "free_energy_at_25_C_kJ_per_mol": {"ωB97M-V": -12.1, "PBE0-D3(BJ)": 4.7, "r²SCAN-D4": -12.0, "LC-ωPBE-D3(BJ)": 4.6, "CCSD(T)": -9.0, "ωB97M-V in C-PCM": -4.3}, "energy_without_thermal_terms_by_ωB97M-V_kJ_per_mol": -67.9, "centre": "Si2", "centre's_charge": 2.02, "centre's_neighbours": [{"atoms": "Si2–O6", "group": "OH(Si), which leaves", "length_ang": 2.956, "bond_order": 0.05, "charge": -0.89, "hydrogen_bonds_accepted": 0}, {"atoms": "Si2–F1", "group": "F", "length_ang": 1.691, "bond_order": 0.52, "charge": -0.64, "hydrogen_bonds_accepted": 0, "angle_from_the_leaving_atom": 82}, {"atoms": "Si2–F3", "group": "F", "length_ang": 1.657, "bond_order": 0.57, "charge": -0.62, "hydrogen_bonds_accepted": 0, "angle_from_the_leaving_atom": 71}, {"atoms": "Si2–O4", "group": "O(Si)", "length_ang": 1.653, "bond_order": 0.67, "charge": -1.03, "hydrogen_bonds_accepted": 0, "angle_from_the_leaving_atom": 179}, {"atoms": "Si2–F8", "group": "F", "length_ang": 1.679, "bond_order": 0.54, "charge": -0.64, "hydrogen_bonds_accepted": 0, "angle_from_the_leaving_atom": 84}, {"atoms": "Si2–F9", "group": "F", "length_ang": 1.658, "bond_order": 0.57, "charge": -0.61, "hydrogen_bonds_accepted": 0, "angle_from_the_leaving_atom": 72}]}, {"point": "the products' complex", "molecules": "Si₂H₃OF₄⁻ + SiH₄O", "free_energy_at_25_C_kJ_per_mol": {"ωB97M-V": -31.9, "PBE0-D3(BJ)": -19.1, "r²SCAN-D4": -33.5, "LC-ωPBE-D3(BJ)": -16.9, "CCSD(T)": -31.8, "ωB97M-V in C-PCM": -25.3}, "energy_without_thermal_terms_by_ωB97M-V_kJ_per_mol": -90.9, "centre": "Si2", "centre's_charge": 2.05, "centre's_neighbours": [{"atoms": "Si2–O6", "group": "OH(Si), which leaves", "length_ang": 3.799, "bond_order": 0, "charge": -0.93, "hydrogen_bonds_accepted": 0}, {"atoms": "Si2–F1", "group": "F", "length_ang": 1.635, "bond_order": 0.6, "charge": -0.6, "hydrogen_bonds_accepted": 0}, {"atoms": "Si2–F3", "group": "F", "length_ang": 1.686, "bond_order": 0.52, "charge": -0.63, "hydrogen_bonds_accepted": 0}, {"atoms": "Si2–O4", "group": "O(Si)", "length_ang": 1.666, "bond_order": 0.66, "charge": -1.01, "hydrogen_bonds_accepted": 1}, {"atoms": "Si2–F8", "group": "F", "length_ang": 1.635, "bond_order": 0.6, "charge": -0.6, "hydrogen_bonds_accepted": 0}, {"atoms": "Si2–F9", "group": "F", "length_ang": 1.699, "bond_order": 0.51, "charge": -0.64, "hydrogen_bonds_accepted": 0}]}], "barrier": {"at_25_C_kJ_per_mol": {"ωB97M-V": 67.9, "PBE0-D3(BJ)": 69.0, "r²SCAN-D4": 62.1, "LC-ωPBE-D3(BJ)": 66.8, "CCSD(T)": 77.3, "ωB97M-V in C-PCM": 69.5}, "range_over_the_methods_kJ_per_mol": 15.2, "that_range_as_percent_of_ωB97M-V's_barrier": 22, "by_ωB97M-V_it_runs": "from intermediate 1 to saddle 2", "its_parts_by_ωB97M-V_kJ_per_mol": {"energy_in_a_vacuum": 103.6, "the_continuum": -32.4, "zero_point_energy": -7.8, "thermal_enthalpy": -2.6, "minus_T_times_entropy": 7.1}, "the_same_rise_by_the_structures'_B3LYP-D4_kJ_per_mol": 73.7}, "rates": [{"celsius": 25, "barrier_by_ωB97M-V_kJ_per_mol": 67.9, "log10_of_the_rate_per_second_with_1_mol_per_L_of_etchant": {"ωB97M-V": 0.9, "PBE0-D3(BJ)": 0.7, "r²SCAN-D4": 1.9, "LC-ωPBE-D3(BJ)": 1.1, "CCSD(T)": -0.8, "ωB97M-V in C-PCM": 0.6}, "log10_of_the_dilute_rate_constant_from_the_separate_reactants_by_ωB97M-V_L_per_mol_s": 3.3}, {"celsius": 80, "barrier_by_ωB97M-V_kJ_per_mol": 69.1, "log10_of_the_rate_per_second_with_1_mol_per_L_of_etchant": {"ωB97M-V": 2.7, "PBE0-D3(BJ)": 1.8, "r²SCAN-D4": 3.5, "LC-ωPBE-D3(BJ)": 2.0, "CCSD(T)": 1.3, "ωB97M-V in C-PCM": 2.4}}], "another_path": {"mechanism": "associative: the centre takes a new group, and the bond breaks afterwards", "points": ["the reactants' complex", "saddle 1", "intermediate 1", {"point": "held point 1", "what": "No lower saddle was found for this part, in which Si2–O6 breaks and H16 moves from F9 to O6. In its place this is the structure relaxed with Si2–O6 held apart, from which DFT falls to the bonded side when it's let go.", "force_left_on_that_bond_eV_per_ang": 0.06, "free_energy_at_25_C_kJ_per_mol": {"ωB97M-V": 54.9, "PBE0-D3(BJ)": 59.2, "r²SCAN-D4": 49.7, "LC-ωPBE-D3(BJ)": 63.5, "CCSD(T)": 56.3, "ωB97M-V in C-PCM": 61.4}, "energy_without_thermal_terms_by_ωB97M-V_kJ_per_mol": 10.6, "centre": "Si2", "centre's_charge": 2.14, "centre's_neighbours": [{"atoms": "Si2–O6", "group": "OH(Si), which leaves", "length_ang": 3.368, "bond_order": 0, "charge": -0.99, "hydrogen_bonds_accepted": 0}, {"atoms": "Si2–F1", "group": "F", "length_ang": 1.583, "bond_order": 0.66, "charge": -0.56, "hydrogen_bonds_accepted": 0, "angle_from_the_leaving_atom": 73}, {"atoms": "Si2–F3", "group": "F", "length_ang": 1.584, "bond_order": 0.66, "charge": -0.56, "hydrogen_bonds_accepted": 0, "angle_from_the_leaving_atom": 70}, {"atoms": "Si2–O4", "group": "O(Si)", "length_ang": 1.574, "bond_order": 0.8, "charge": -1.02, "hydrogen_bonds_accepted": 0, "angle_from_the_leaving_atom": 74}, {"atoms": "Si2–F8", "group": "F", "length_ang": 1.589, "bond_order": 0.66, "charge": -0.57, "hydrogen_bonds_accepted": 0, "angle_from_the_leaving_atom": 174}]}, "the products' complex"], "barrier_at_25_C_kJ_per_mol": {"ωB97M-V": 68.8, "PBE0-D3(BJ)": 61.8, "r²SCAN-D4": 63.0, "LC-ωPBE-D3(BJ)": 65.0, "CCSD(T)": 68.3, "ωB97M-V in C-PCM": 71.4}}, "net_reaction": {"about": "That bond's reaction with the neutral reagent, between separate molecules in the continuum with no explicit water, each at 1 mol/L but for water, which is pure. Against eight measured equilibria, ωB97M-V's net reactions are 28 kJ/mol (109%) too favourable for the four in which HF replaces a borate's OH, and 6 (47%) off on average for the rest. Against the NBS tables (Wagman et al., J. Phys. Chem. Ref. Data 11, Suppl. 2, 1982), ωB97M-V in SMD hydrates a lone HF 14 kJ/mol (43%) too weakly, and a water 4 kJ/mol (16%) too strongly, which by itself makes the side with HF too high.", "smiles": "F + F[Si](F)(O[SiH3])O[SiH3] >> F[Si](F)(F)O[SiH3] + O[SiH3]", "free_energy_at_25_C_kJ_per_mol": {"ωB97M-V": -13.7, "PBE0-D3(BJ)": -11.6, "r²SCAN-D4": -17.3, "LC-ωPBE-D3(BJ)": -9.1, "CCSD(T)": -13.4, "ωB97M-V in C-PCM": -10.6}, "energy_without_thermal_terms_by_ωB97M-V_kJ_per_mol": -11.5}, "other_saddles_or_held_points": {"about": "These are the structures' own B3LYP-D4 energies, with no thermal terms, above the reactants' complex. None is on the paths above.", "list": [{"between": ["intermediate 3", "intermediate 1"], "is_a_saddle": true, "energy_kJ_per_mol": 62.0, "changing_bonds_ang": ["Si–F 2.20", "O–H 1.15", "F–H 1.22"]}]}, "starts_in_the_search": 10954, "series": ["Si–OSiH₃, with F or OSiH₃ on the centre, in which what changes is the number of OSiH₃ groups on the centre", "Si(OSiH₃)–OSiH₃, with OH or F on the centre, in which what changes is the number of F groups on the centre", "Si(OSiH₃)F₂–OSiH₃ with each etchant"], "structures_ang": {"the separate cluster": ["F 0.261 2.665 0.626", "Si -0.542 1.388 0.104", "F -1.991 1.951 -0.260", "O 0.155 0.840 -1.214", "Si 0.895 -0.224 -2.245", "O -0.681 0.331 1.283", "Si -0.407 -1.057 2.145", "H 0.279 -0.064 -3.579", "H 0.693 -1.600 -1.737", "H 2.336 0.105 -2.293", "H 0.588 -1.880 1.422", "H 0.105 -0.674 3.479", "H -1.691 -1.781 2.269"], "the reactants' complex": ["F 0.511 -1.434 -2.762", "Si 0.253 -0.919 -1.254", "F 0.194 -2.315 -0.474", "O -1.165 -0.176 -1.357", "Si -2.261 0.692 -0.456", "O 1.566 -0.058 -0.925", "Si 2.278 0.845 0.277", "F -0.583 -1.692 2.793", "F -0.158 -0.161 1.115", "H -3.315 1.070 -1.431", "H -1.662 1.928 0.087", "H -2.879 -0.137 0.599", "H 2.589 0.024 1.465", "H 3.555 1.307 -0.321", "H 1.466 2.031 0.618", "H -0.388 -1.004 2.026"], "saddle 1": ["F 0.269 1.788 -2.542", "Si 0.272 1.013 -1.121", "F 1.240 1.984 -0.291", "O -1.276 1.091 -0.692", "Si -2.291 0.660 0.552", "O 0.924 -0.404 -1.513", "Si 1.353 -1.856 -0.824", "F 1.587 0.699 2.797", "F 0.316 -0.100 1.026", "H -3.626 1.144 0.122", "H -1.930 1.342 1.812", "H -2.357 -0.807 0.718", "H 1.881 -2.656 -1.957", "H 0.182 -2.559 -0.261", "H 2.430 -1.691 0.173", "H 1.024 0.352 2.000"], "intermediate 1": ["F 1.964 -0.082 2.109", "Si 0.783 0.252 0.969", "F 0.650 1.784 1.524", "O 1.794 -0.058 -0.294", "Si 1.683 -0.055 -1.940", "O -0.234 -0.902 1.557", "Si -1.748 -1.453 1.202", "F -1.640 2.870 -0.541", "F -0.502 0.720 -0.226", "H 1.400 1.305 -2.457", "H 3.000 -0.503 -2.454", "H 0.636 -0.994 -2.409", "H -2.028 -2.558 2.149", "H -1.819 -1.973 -0.184", "H -2.764 -0.389 1.387", "H -1.175 2.033 -0.395"], "saddle 2": ["F 1.574 1.393 -1.959", "Si 0.488 0.817 -0.848", "F -0.200 -0.151 -2.026", "O -1.130 0.719 0.029", "Si -1.552 0.381 1.611", "O 1.309 -0.379 -0.035", "Si 1.478 -2.004 -0.194", "F 0.895 2.054 0.192", "F -1.004 2.271 -1.572", "H -0.840 1.278 2.549", "H -1.193 -1.027 1.880", "H -3.014 0.585 1.712", "H 2.311 -2.480 0.936", "H 0.163 -2.690 -0.149", "H 2.153 -2.350 -1.471", "H -1.438 1.584 -0.655"], "intermediate 2": ["F 2.072 0.300 -1.766", "Si 0.569 0.699 -1.137", "F -0.254 -0.192 -2.322", "O -1.189 1.144 -0.375", "Si -1.912 0.232 0.869", "O 0.443 -0.618 -0.032", "Si 1.463 -1.593 0.775", "F 1.255 1.687 0.061", "F 0.360 2.079 -2.093", "H -1.090 0.261 2.090", "H -2.226 -1.133 0.413", "H -3.176 0.968 1.115", "H 2.545 -0.840 1.465", "H 0.682 -2.334 1.799", "H 2.105 -2.585 -0.129", "H -1.646 1.924 -0.733"], "intermediate 3": ["F -0.325 1.066 0.810", "Si 0.513 -0.059 -0.142", "F -0.910 -0.329 -1.025", "O 1.175 1.037 -1.252", "Si 0.717 1.564 -2.725", "O -0.297 -1.356 1.231", "Si -1.206 -0.926 2.592", "F 1.816 0.039 0.922", "F 1.161 -1.474 -0.792", "H 1.770 2.481 -3.231", "H 0.565 0.450 -3.700", "H -0.567 2.315 -2.680", "H -1.489 -2.202 3.288", "H -2.462 -0.286 2.158", "H -0.411 -0.034 3.457", "H -0.052 -2.286 1.091"], "saddle 3": ["F 0.581 0.856 0.651", "Si -0.290 0.360 -0.710", "F -1.554 1.274 -0.149", "O 0.543 1.252 -1.825", "Si 1.758 2.357 -1.773", "O -1.763 -1.209 1.317", "Si -0.873 -2.469 1.933", "F -1.361 -0.353 -1.788", "F 0.447 -1.117 -0.558", "H 3.010 1.752 -1.254", "H 1.987 2.830 -3.159", "H 1.391 3.515 -0.920", "H -0.797 -3.481 0.860", "H -1.560 -3.046 3.118", "H 0.485 -2.040 2.346", "H -2.004 -0.481 1.911"], "the products' complex": ["F 1.433 2.208 -1.493", "Si 1.154 1.407 -0.095", "F 1.535 -0.045 -0.861", "O -0.366 0.833 0.271", "Si -1.660 1.520 1.060", "O -0.866 -1.798 -0.371", "Si 0.331 -2.837 -0.838", "F 2.402 1.180 0.938", "F 0.821 2.889 0.665", "H -2.133 2.729 0.348", "H -2.727 0.493 1.051", "H -1.310 1.854 2.459", "H -0.303 -4.178 -0.852", "H 0.843 -2.543 -2.200", "H 1.467 -2.852 0.117", "H -0.621 -0.860 -0.198"], "held point 1": ["F 1.175 1.842 0.931", "Si -0.394 1.811 0.722", "F -1.051 1.260 2.053", "O -0.807 0.999 -0.562", "Si -1.703 0.412 -1.833", "O 0.591 -1.359 1.292", "Si 1.284 -1.718 -0.138", "F -0.850 3.330 0.614", "F 1.909 -0.731 3.192", "H -2.640 1.473 -2.263", "H -0.762 0.069 -2.918", "H -2.439 -0.781 -1.367", "H 2.101 -0.598 -0.684", "H 2.178 -2.910 -0.052", "H 0.213 -2.025 -1.123", "H 1.194 -1.073 2.136"]}, "run_times": ["search by a learned potential (OrbMol-v2) plus a model of solvation, 4 runs (3 to 16 atoms): 32 to 920 s each on 16 vCPUs (AMD EPYC, Intel Xeon).", "convergence of saddles, with the descents to their ends, by B3LYP-D4 in C-PCM water, in PySCF, 5 runs (16 atoms): 300 to 400 s each on 8 vCPUs (AMD EPYC, Intel Xeon).", "relaxation of the lowest candidates by B3LYP-D4 in C-PCM water, in PySCF, 8 runs (16 atoms): 23 to 288 s each on 8 vCPUs (AMD EPYC, Intel Xeon).", "vibrations by B3LYP-D4 in C-PCM water, in PySCF, 10 runs (13 to 16 atoms): 110 to 279 s each on 16 vCPUs (AMD EPYC, Intel Xeon).", "def2-TZVPD single points in PySCF, in four functionals in SMD water, and in ωB97M-V also in C-PCM and a vacuum, 16 runs (2 to 16 atoms): 11 to 531 s each on 4 vCPUs (AMD EPYC, Intel Xeon).", "relaxed scan of a bond by B3LYP-D4 in C-PCM water, in PySCF (16 atoms): 461 s on 8 vCPUs (AMD EPYC).", "relaxation of the lowest candidates by B3LYP-D4 in C-PCM water, in PySCF, 6 runs (2 to 13 atoms): 12 to 272 s each on 4 vCPUs (AMD EPYC).", "search by a learned potential (OrbMol-v2) plus a model of solvation, 4 runs (2 to 9 atoms): 11 to 175 s each on 4 vCPUs (AMD EPYC).", "vibrations by B3LYP-D4 in C-PCM water, in PySCF, 4 runs (2 to 9 atoms): 6 to 130 s each on 4 vCPUs (AMD EPYC)."]}